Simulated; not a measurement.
{"formula": "Ca3ZnP", "space_group": "Pnma", "property": "Bader charges", "method": {"name": "r²SCAN+rVV10, with Bader's analysis of the density", "program": "our DFT code", "known_error": "In our tests on over 100 crystals, our DFT code's and VASP's mean charges of an element differed by 0.01 e in the median, and by about 0.3 e at most, in perchlorates, where our DFT code's match a calculation with all the electrons."}, "notes": ["Sites are numbered by element in the order of the structure's list, and are given only where an element's atoms differ by 0.05 e or more.", "A Bader charge is not an oxidation state: in a salt it's usually smaller, and in an alloy it also counts how the atoms share the space.", "Our own script averages the atoms' charges, and gives any maximum of the density on a bond between two like atoms of a non-metal or metalloid to those atoms.", "The remaining notes are on the crystal's structure and ground state.", "r²SCAN+rVV10 can choose the wrong magnetic order, or give one to a crystal that really has none."], "caution": "The crystal's structure or ground state is in some doubt; see the notes after the results.", "structure": {"cell": {"a": 7.506, "b": 4.354, "c": 16.843}, "sites": [["Ca", "4c", 0.0173, 0.25, 0.0972], ["Ca", "4c", 0.1659, 0.25, 0.7106], ["Ca", "4c", 0.3684, 0.25, 0.944], ["Zn", "4c", 0.138, 0.25, 0.3004], ["P", "4c", 0.2643, 0.25, 0.5398]], "relaxed_in": "r²SCAN+rVV10", "starting_structure": "a calculated one from the Open Quantum Materials Database"}, "values": {"mean_charges_e": {"Ca": 1.34, "Zn": -1.85, "P": -2.16}, "charges_of_unlike_sites_e": {"Ca1": 1.37, "Ca2": 1.3, "Ca3": 1.35}, "mean_basin_volumes_Å3": {"Ca": 16.4, "Zn": 47.1, "P": 41.4}}, "ground_state": {"method": "r²SCAN+rVV10", "program": "our DFT code", "energy_above_hull_meV_per_atom": 66, "magnetic_order": "antiferromagnetic"}, "notes_on_the_results": {"notes": ["The remaining notes are on the crystal's structure and ground state.", "In r²SCAN+rVV10, a gap as narrow as this crystal's is often half the real one, or less."]}, "run_times": {"this_property": ["Our DFT code, r²SCAN+rVV10 single point with Bader charges (40 atoms, 48 k-points, spin-polarised): 3.1 min on 16 vCPUs (AMD EPYC)."]}}